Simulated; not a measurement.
{"formula": "La3Rh2Zn", "space_group": "P4/mmm", "property": "orbital make-up of the electronic states", "method": {"name": "r²SCAN, with Löwdin's projections of the states", "program": "our DFT code", "known_error": "In our tests on 61 crystals, our DFT code and VASP agreed within 0.05 eV on a centre and 1 point on a share nine times in ten, but another choice of orbitals often changes a share by 10 to 60% of itself, and typically moves a centre by 0.1 eV, or by 0.3 for an early metal's d and 0.7 for a metal's p."}, "notes": ["Our DFT code projects the states on free atoms' orbitals, made orthogonal by Löwdin's method, and our own script averages over energy, so counts and shares are approximate.", "A shell's centre is the mean energy of the middle 80% of its filled states, over all its element's atoms, and its marks are the means around their 10% and 90% points. Its count includes its share of the bonds, so a formally empty shell has one too.", "In our tests against measurement (in arXiv:1505.05245 and arXiv:2007.11150), r²SCAN put the d states of Zn and Cd 1.6 to 3.2 eV too high.", "Energies are from the Fermi level, and states are counted down to −12 eV, or −17 for La 5d and Zn 3d. A shell may have gaps between its marks, so its centre is a mean and needn't be a level. Weight in a distant band can pull a mark far out, and the centre too.", "Densities of states are of both spins, and are converged to about 5%, except beside narrow peaks and in dips. Those at the Fermi level are averaged over about 0.1 eV, so beside a steep edge they take in its tail.", "The rest of the states lies in shells that aren't named, such as most elements' outer s, or in no orbital, as between the atoms. Most metals' empty p shells aren't projected on, so their neighbours' counts and shares take in part of that weight.", "The d shell of La is wide enough to take in part of the neighbours' states, so its weight in the filled states and at the Fermi level can be too high.", "The f shell of La is empty in the free atom, so its count is mixed in from other states, and its weight in the filled states and at the Fermi level depends much on the projection."], "structure": {"cell": {"a": 3.66, "c": 10.8}, "sites": [["La", "1a", 0, 0, 0], ["La", "2g", 0, 0, 0.3176], ["Rh", "2h", 0.5, 0.5, 0.165], ["Zn", "1d", 0.5, 0.5, 0.5]], "relaxed_in": "r²SCAN", "starting_structure": "a guess, made by putting other elements into a known structure and scaling its cell"}, "values": {"filled_shells": {"La 5d": {"electrons_per_atom": 2.3, "centre_eV": -2.16, "lower_mark_eV": -4.0, "upper_mark_eV": -0.4}, "La 4f": {"electrons_per_atom": 0.2, "centre_eV": -1.66, "lower_mark_eV": -3.1, "upper_mark_eV": -0.3}, "Rh 4d": {"electrons_per_atom": 8.4, "centre_eV": -2.21, "lower_mark_eV": -3.1, "upper_mark_eV": -1.2}, "Zn 3d": {"electrons_per_atom": 9.9, "centre_eV": -7.31, "lower_mark_eV": -7.4, "upper_mark_eV": -7.2}}, "states_at_the_fermi_level_per_eV_per_atom": 0.59, "mean_states_per_eV_per_atom_in_ranges_from_the_fermi_level": {"−1.5 to 0 eV": 0.65, "−0.3 to 0 eV": 0.62, "0 to 0.3 eV": 0.59, "0 to 1.5 eV": 0.88}, "shares_at_the_fermi_level_percent": {"La 5d": 54, "Rh 4d": 16, "La 4f": 6, "the rest": 24}, "states_at_the_fermi_level_per_eV_per_atom_of_its_element": {"La 5d": 0.64, "La 4f": 0.076, "Rh 4d": 0.28, "Zn 3d": 0.012}}, "ground_state": {"method": "r²SCAN", "program": "our DFT code", "energy_above_hull_meV_per_atom": 102, "magnetic_order": "none"}, "notes_on_the_results": {"notes": ["Within 1.5 eV of the Fermi level the density of states, per eV and atom and averaged over about 0.1 eV, is highest (1.24) at the upper end of that range. Within 1.5 eV of the Fermi level it is lowest (0.49) at −1.00 eV."]}, "run_times": {"this_property": ["Our DFT code, r²SCAN single point with density of states (6 atoms, 400 k-points, 1,944-point k-mesh for the density of states): 45 s on 4 vCPUs (AMD EPYC)."]}}